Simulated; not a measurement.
{"formula": "CaRuSn", "space_group": "P4/nmm", "property": "optical response and colour of a metal", "method": {"name": "r²SCAN", "program": "dft", "known_error": "In our tests on 21 metals, its reflectance near 633 nm missed the measured one by 4 percentage points in the median, but by 19 to 28 in copper, TiN and AuAl₂, and in an earlier test by 38 in VN."}, "notes": ["The spectrum is that of independent particles, without local fields or spin–orbit coupling. The free electrons' damping isn't calculated, but taken as 0.1 eV. The transitions between bands are smeared by 0.1 eV, and their lifetimes, which would smooth peaks and dips, are left out.", "A reflectance is a flat surface's at normal incidence, and the colour is that of its mirror reflection in daylight. They and ε are means over polarisations. The film is free-standing and has that mean ε, and the sunlight is AM1.5G. The sphere is far smaller than the wavelength, and a value for a range is a mean over photon energy. The dip is the lowest clear local minimum from 390 to 750 nm, and its place is only rough.", "The lowest plasmon is taken as the first energy at which ε₁ rises through zero with an ε₂ under 2, or under 5 if that zero is sharp. The strongest peak of energy loss can lie far higher. Over 8 eV ε₁ often grazes zero, so the plasmon can be many eV wide, and another zero could have counted. Its energy hasn't been tested against measurement."], "values": {"unscreened_plasma_energy_of_free_electrons_eV": 2.11, "least_unscreened_plasma_energy_over_polarisations_eV": 1.25, "polarisation_of_plasmon_and_onset": "across c", "lowest_plasmon_eV": 12.74, "interband_onset_eV": null, "reflectance_percent": {"450 nm": 45, "550 nm": 39, "633 nm": 48, "650 nm": 49}, "permittivity_at_633_nm": {"ε1": -0.05, "ε2": 16}, "dip_in_reflectance": {"wavelength_nm": 540, "reflectance_percent": 39}, "interband_ε2": {"0.5 eV": 5.4, "0.75 eV": 22, "1 eV": 28, "1.25 eV": 28, "1.5 eV": 22, "2 eV": 15, "3 eV": 9.6, "5 eV": 6.1}, "plasmonic_quality_−ε1/ε2_at_633_nm": 0.0, "colour_CIELAB": {"L*": 70, "a*": 8, "b*": -3, "C*": 8}, "sunlight_absorbed_by_an_opaque_piece_percent": 51, "daylight_through_a_10_nm_film_percent": 34, "width_of_hyperbolic_range_eV": 0.0, "absorption_of_a_small_sphere_in_water_um2_per_um3": {"400 to 700 nm": 16, "700 to 1350 nm": 5.6}, "mean_interband_ε2_from_800_to_2500_nm": 23}, "structure": {"origin_choice": 2, "cell": {"a": 4.557, "c": 6.854}, "sites": [["Ca", "2c", 0.25, 0.25, 0.2971], ["Ru", "2a", 0.75, 0.25, 0], ["Sn", "2c", 0.25, 0.25, 0.8006]], "relaxed_in": "r²SCAN", "starting_structure": "a calculated one from the Alexandria database"}, "ground_state": {"method": "r²SCAN", "program": "dft", "energy_above_hull_meV_per_atom": 49, "magnetic_order": "none"}, "notes_on_the_results": {"notes": ["The free electrons' plasma energy is 2.11 eV (2.4 across c and 1.3 along c). The plasmon is given for light polarised across c, where the crystal conducts best. That polarisation's ε₁ first rises through zero at 0.38 eV, but with an ε₂ of 14 that is too damped to count as a plasmon. The lowest zero that is sharp, or has little loss, is the plasmon at 12.74 eV.", "Up to 8 eV, the mean ε₂ of the transitions between bands has local peaks of 32 at 1.1 eV and 9.6 at 4.4 eV. For light polarised across c, the ε₂ of the transitions between bands is already over 1 at 0.3 eV, the lowest energy that is looked at, so no onset is given. A clear window, in which it stays under 1 just above the plasmon, is looked for only where the plasmon lies under 5 eV.", "At 633 nm, by axis, ε is −0.24 + 20i across c and 0.34 + 7.7i along c. Depending on the polarisation, it reflects 54% across c and 37% along c, a contrast of 17 points.", "Between 0.5 and 5 eV, a small sphere of it in water absorbs with its most prominent peak at 3.85 eV, where its cross-section for each volume is 53 μm² per μm³ and ε is −1.5 + 5.2i for the polarisation that absorbs most. The sphere's plasmon needs ε₁ near −3.5 and a small ε₂.", "From 2.48 eV to 4.06 eV, ε₁ is negative for one polarisation and positive for another, and that is the widest of several such stretches. But to count as hyperbolic it has to be larger in size than ε₂ in both, and no such range is 0.05 eV wide. Within that stretch it comes nearest at 3.20 eV, where ε is −3.7 + 8.9i across c and 8.4 + 7.6i along c."]}, "run_times": {"this_property": ["r²SCAN single point with independent-particle optics (6 atoms, 392 k-points, 196-point k-mesh for the optics, 103 bands, k·p interpolation between the k-points): 35 s on 4 vCPUs (AMD EPYC)."]}}